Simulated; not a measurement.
{"formula": "BaPd2Si", "space_group": "P6_3/mmc", "property": "plasma frequency and Fermi velocity", "method": {"name": "r²SCAN", "program": "The DFT code and BoltzTraP2 26.3.1", "known_error": "In our tests on 28 metals, its plasma frequencies missed the measured ones by 13% in the median and were mostly too high, most of all in the magnets Fe and FeSn, at 1.7 and 2.6 times the measured."}, "notes": ["BoltzTraP2 interpolated the bands from 240 irreducible k-points. The sums over the Fermi surface are at 300 K, without spin–orbit coupling. The plasma frequency is Drude's, unscreened. All electrons are taken to have one mean free path λ, which isn't calculated. Correlations that make electrons heavier are left out."], "structure": {"cell": {"a": 4.309, "c": 11.311}, "sites": [["Ba", "2c", "1/3", "2/3", 0.25], ["Pd", "4f", "1/3", "2/3", 0.5443], ["Si", "2a", 0, 0, 0]], "relaxed_in": "r²SCAN", "starting_structure": "a calculated one from the Alexandria database"}, "values": {"plasma_frequency_eV": 5.74, "rms_fermi_velocity_1e5_m_per_s": 7.45, "resistivity_times_mean_free_path_1e-16_ohm_m2": 12.2, "lowest_plasma_frequency_eV": 1.24, "highest_plasma_frequency_eV": 6.98, "resistivity_times_mean_free_path_along_best_axis_1e-16_ohm_m2": 8.39, "resistivity_times_mean_free_path_along_worst_axis_1e-16_ohm_m2": 142}, "ground_state": {"method": "r²SCAN", "program": "dft", "energy_above_hull_meV_per_atom": 48, "magnetic_order": "none"}, "notes_on_the_results": {"notes": ["The plasma frequency is 6.98 eV in the ab plane and 1.24 along c, with a root mean square of 5.74. On their own k-mesh, these sums have 0.52 states per eV and atom at the Fermi level.", "The resistivity times λ is 8.39 × 10⁻¹⁶ Ω m² in the ab plane and 142 along c, with a harmonic mean of 12.2.", "The remaining notes are on the crystal's structure and ground state.", "Another structure of this formula, one from OQMD in space group Pnma, lies 44 meV per atom below the crystal."]}, "run_times": {"this_property": ["r²SCAN single point with band energies, 2 runs (8 atoms, 324 k-points): 17 s (bands at 48 k-points) and 24 s (bands at 108 k-points) on 4 vCPUs (Intel Xeon).", "r²SCAN single point with band energies, 3 runs (8 atoms, 324 k-points): from 13 s (bands at 240 k-points) to 18 s (bands at 320 k-points) on 16 vCPUs (Intel Xeon), summing to 45 s.", "BoltzTraP2, band interpolation and Boltzmann transport, 3 runs (8 atoms): from 4 s (4 bands, 48 irreducible k-points) to 4 s (5 bands, 240 irreducible k-points) on 4 vCPUs (AMD EPYC), summing to 12 s.", "Together these used 16 vCPU-minutes."]}}